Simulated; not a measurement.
{"formula": "Na2PbNiO4", "space_group": "P2/m", "property": "effective masses", "method": {"name": "r²SCAN+U without spin–orbit coupling or phonons, as the bare bands' conductivity masses, averaged over each edge's carriers at 300 K", "program": "The DFT code and BoltzTraP2 26.3.1", "known_error": "We have no test on magnets, whose masses depend strongly on the functional and the U."}, "notes": ["A carrier's mass is the harmonic mean over directions.", "The distance to the next band is the least at one k-point, among the states within 0.1 eV of the edge.", "Spin–orbit coupling on its heavy atoms can change the masses markedly.", "The moments are held in their order, which a real crystal may have lost at 300 K. Another order, even of nearly the same energy, can halve or double a heavy mass.", "Values are capped at 50 mₑ. A heavier mass is only rough, and the interpolation's noise can make it far too light.", "These masses can depend strongly on the U, and with the same U two codes differed by a quarter in one of our tests. Real carriers in such a crystal may hop as small polarons, which are left out.", "The remaining notes are on the crystal's structure and ground state.", "In our tests on oxides of divalent Mn or Ni, the gap in r²SCAN with a U was mostly too narrow, by up to 1.8 eV.", "r²SCAN+U can choose the wrong magnetic order, or give one to a crystal that really has none."], "caution": "Some of these results are doubtful; see the notes after them.", "values": {"electron_mass_mₑ": 0.38, "electron_masses_by_direction_mₑ": {"at 10° from a": 0.35, "along b": 0.37, "at 10° from the normal to the ab plane": 0.44}, "electron_density_of_states_mass_mₑ": 0.38, "effective_density_of_conduction_states_at_300_K_per_cm3": 5.8e+18, "distance_to_the_next_conduction_band_of_its_spin_eV": 1.46, "hole_mass_mₑ": 2.2, "hole_masses_by_direction_mₑ": {"along b": 0.75, "at 4° from [101]": "over 50", "along [10−1]": "over 50"}, "hole_density_of_states_mass_mₑ": 6.5, "effective_density_of_valence_states_at_300_K_per_cm3": 4.2e+20, "distance_to_the_next_valence_band_of_its_spin_eV": 0.25}, "structure": {"cell": {"a": 5.445, "b": 3.235, "c": 5.682, "beta": 108.14}, "sites": [["Na", "1a", 0, 0, 0], ["Na", "1e", 0.5, 0.5, 0], ["Pb", "1f", 0, 0.5, 0.5], ["Ni", "1g", 0.5, 0, 0.5], ["O", "2m", 0.2487, 0, 0.7202], ["O", "2n", 0.2668, 0.5, 0.294]], "relaxed_in": "r²SCAN+U (U = 2.4 eV on Ni)", "starting_structure": "a calculated one from the Alexandria database"}, "ground_state": {"method": "r²SCAN+U", "program": "dft", "energy_above_hull_meV_per_atom": 21, "magnetic_order": "antiferromagnetic"}, "notes_on_the_results": {"notes": ["Holes: 0.75 mₑ along b, 100 at 4° from [101] and 840 along [10−1], with a harmonic mean of 2.24. Their density-of-states mass, with all bands and valleys, is 6.53 mₑ. At the edge's own wavevector, the next band of its spin lies 0.33 eV lower. Among the states within 0.1 eV of the edge, that vertical distance falls to about 0.25 eV.", "The gap of these bands, 1.29 eV, is well under HSE06's, 2.22, but HSE06 can overstate the gaps of such compounds, so either may be the nearer.", "The magnetic cell is twice as large as the crystal's primitive cell. That folds the bands, so the next band can be the same one, brought from another wavevector."]}, "run_times": {"this_property": ["r²SCAN+U single point with band energies, 5 runs (16 atoms, 192 k-points, spin-polarised): from 17 s (bands at 84 k-points) to 49 s (bands at 320 k-points) on 16 vCPUs, summing to 2.9 min.", "BoltzTraP2, band interpolation and Boltzmann transport (16 atoms, 6 bands, 548 irreducible k-points): 6 s on 4 vCPUs (Intel Xeon).", "Together these used 47 vCPU-minutes."]}}